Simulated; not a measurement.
{"film": "amorphous In–Ga oxide (In:Ga = 1:2)", "defect": "one added H", "series": "Added H atoms in amorphous In–Ga oxide (In:Ga = 1:2), from site to site", "method": "Plane-wave PAW DFT in our DFT code, at the one k-point (¼, ¼, ¼) and at the film's own fixed lattice. r²SCAN found the structures, with the middle of a smooth cutoff at 330 eV in the searches and then at 540 eV. HSE06, DD-PBE0 and HISS are single points at those structures, at 510 eV. DD-PBE0 has 1/ε∞ = 0.284 of exact exchange, by the film's calculated ε∞, and HISS is a double range-separated hybrid. An even number of electrons was relaxed without spin, and then tested for a lower magnetic state in r²SCAN, but in the hybrids only at saddles with a narrow gap. \"HSE06, relaxed\" is no single point, but has each structure converged again in HSE06. At each charge DFT relaxed starting structures about the site, and for a full shell that stayed there a learned potential proposed more. The lowest form at the site was taken, which needn't be the lowest in the cell. Where hops were searched, it then settled, step by step, into any lower minimum that it reaches with its electrons kept, either over less than 0.2 eV or, if that minimum is no hop away, by a way no higher than its lowest hop. Values are for the settled form unless they say otherwise. H was searched throughout one sphere, of radius 3.5 Å about an O, so its forms lie at different places. At +1 it's a hydroxyl. At −1 it was searched as H⁻ on metal, and separately as a hydroxyl beside two electrons that metals trap within 4.2 Å of the H, and a level takes the lower of those in each method unless it says otherwise. That second search mostly began by drawing two metals together as the O between them made way. It had no learned potential, hops or settling, so how fast its form arises is unknown, and charge 0 wasn't started from it. A hop moves an O or H by over 1.5 Å to another site, or changes what an H is bonded to. It keeps any trapped electrons at every minimum and saddle on its way, and in r²SCAN has a barrier back of at least 0.15 eV. Its barrier is r²SCAN's highest saddle over the start, with no zero-point energy or correction for images. Where it has several, those within 0.1 eV of that one were tested too, and some lower ones, as where its prefactor is large. Its rate adds the waiting time over any of them that lengthens the wait by a quarter or more in some method. An untested one may still be the slowest. A rate is along that one way, and counts no time in any minimum but the start. A hop's end may fall further. A single hop may be undone, so these aren't the activation energies of diffusion. Climbing-image nudged elastic bands (NEBs) ran towards the likeliest neighbouring minima. A saddle was sought at each hump, and any that converged was relaxed down both sides, until saddles, or NEBs with no hump, joined the two ends, or a few rounds had run. The lowest hops found are given, with each sort of end in turn. Rates are from harmonic transition-state theory with quantum modes and no thermal expansion, times Skodje and Truhlar's tunnelling factor for a parabolic barrier. A prefactor is one saddle's rate divided by exp(−barrier/kT), so it includes the zero-point energy, which the barrier leaves out. Every method's rate has r²SCAN's prefactor, in which any other mode within 15 cm⁻¹ of zero counts as 15. The modes are the whole cell's, at the lower cutoff. Structures and charges are r²SCAN's. In, Ga and Zn count as bonded to O within 2.65, 2.35 and 2.5 Å, and to H within 2.45, 2.2 and 2.25. A bond to O is broken or made if it passes that by 0.15 Å on both sides. Coordinates are in Å from the O, the vacant site, the H or the middle of two H.", "film's_making": "The film is modelled by 8 cubic, periodic and stoichiometric cells of 180 atoms, with no surface and no hydrogen of their own. A learned potential cooled each from a melt, at 10 K/ps from 1,900 to 700 K, at no pressure. r²SCAN relaxed the cells to zero pressure, though a cube keeps a shear stress of about 1 GPa, and aged them: it put a vacancy (neutral, and +2) or a proton at each O, or a hydride beside each metal atom, relaxed, undid that and relaxed again, and kept any form that was over 0.04 eV lower with no O–O or metal–metal bond. A wider search can still find lower ones. A sputtered or ALD film isn't made so, and its structure may differ.", "known_errors": "At 34 sites r²SCAN's search was repeated with twice the effort and another seed. Of their 50 lowest barriers, 37 stayed within 0.05 eV. The rest moved by a median of 24%, and three several-fold, mostly as the defect began in another form. At the full cutoff and with opposite finite differences, 12 hops' r²SCAN prefactors moved by 0.08 of a decade (root mean square; 20%), but the harmonic approximation itself wasn't tested. Converged again in cells eight times as large, in r²SCAN at the lower cutoff, 61 barriers moved by 0.10 eV (root mean square; 12% of their mean), and most where the defect rearranges the film widely. Nine more had saddles whose filled level lay over r²SCAN's conduction edge or within 0.3 eV of it, and at least four of those ionised. Even with their electrons kept at the defect, the nine fell by 25% on average (17% in HSE06 at those structures), and two by over 75%. At the same structures, 31 r²SCAN barriers differed in VASP by 0.05 eV (root mean square; 6%). Against the RPA at the same structures, 36 barriers of defects with H were on average 12% lower in r²SCAN, and 7 to 8% in HSE06 and DD-PBE0, while HISS's scattered by 12%. For 24 of bare vacancies, the root mean square difference was 5% in HSE06 and DD-PBE0, 10% in r²SCAN and 14% in HISS. ", "lab_check": "We found no measurement of single hops in a film, or of H⁻'s, so only H⁺'s long-range diffusion was tested. For H⁺ in crystalline In₂O₃, HSE06's diffusivity at 450 °C was 6 times the measured one, within our bar of 30 times, but its activation energy was 44% (0.21 eV) too high, which misses our bar of 25%. In amorphous InGaZnO₄, HSE06's diffusivity (a geometric mean of eight cells) was off from four measured ones by a factor of 12 (from the logarithms' root mean square), within the bar of 30, being about 12 times too low at 100 °C and 19 times too high at 400. Its activation energy was 54% (0.44 eV) over the slope through those four, which misses the bar of 25%, and the other methods' were 46 to 68% over. The search was widened after the first comparison, in which HSE06 had a factor of 14 and 61%. The four are from one study, by way of a later paper's figure, of films rich in H whose ratio we took to be 1:1:1, and don't lie on one line: deuterium's slope up to 200 °C is 0.89 eV, and H's from 300 °C is 1.29. In crystalline ZnO, where we set no bar as measured slopes disagree, HSE06's diffusivity at 300 °C was about 85 times two measured ones, which traps may lower. Models of films' anneals and transistors' drift that were built on like calculations have missed their tests against measurements.", "cell": {"atoms": "In24 Ga48 O108", "side_Å": 12.97, "film's_density_g/cm³": 5.82}, "site": "cell 3, site 164, an O that was chosen at random, apart from its cell's others", "charges": [{"charge": "+1", "start": {"hydrogen_is": "a hydroxyl", "hydrogen": [{"nearest_O_Å": 1.002, "next_O_Å": 1.65, "between_those_O_Å": 2.65, "nearest_O's_metals": "Ga at 1.98 Å (5 O), In at 2.16 Å (6 O), In at 2.51 Å (7 O)", "Bader_charge_e": 0.62}]}, "search": "18 relaxations at neighbouring places, 40 NEBs and 53 saddles", "hops": [{"hop": "the proton moves to another O", "saddles_on_the_way": 1, "H_moves_Å": [1.74], "film's_change": {"furthest_move": "O by 0.55 Å", "move_over_0.5_Å": "1 O", "bonds_broken": "1 In–O and 1 Ga–O", "bonds_made": "1 In–O"}, "saddle": {"its_unstable_mode_moves_most": "H", "hydrogen": [{"nearest_O_Å": 1.155, "next_O_Å": 1.27, "between_those_O_Å": 2.4, "nearest_O's_metals": "Ga at 1.92 Å (4 O), In at 2.17 Å (5 O), In at 2.29 Å (7 O)", "Bader_charge_e": 0.61}], "atoms_within_3.5_Å_of_the_moving_H_xyz": "H 0.00 0.00 0.00; O -0.82 0.80 -0.13; O 0.96 -0.70 0.46; Ga 0.21 1.79 1.15; Ga 1.50 -1.15 -1.38; O 0.97 0.29 -2.36; In -2.42 -0.31 1.07; O -0.78 0.88 2.46; O 0.14 -2.47 -1.18; In 0.28 -2.86 1.04; In -2.03 1.44 -1.81; Ga -1.50 -1.99 -1.89; In 2.90 -0.02 1.19; O -2.53 -1.89 -0.36; O 2.01 1.84 1.71; O -1.48 -1.93 2.15; O -1.74 -0.44 -2.76; O 3.16 -0.27 -0.88; O 1.71 2.81 -0.76", "imaginary_wavenumber_cm⁻¹": 611}, "end": {"hydrogen_is": "a hydroxyl", "hydrogen": [{"nearest_O_Å": 1.007, "next_O_Å": 1.57, "between_those_O_Å": 2.57, "nearest_O's_metals": "Ga at 2.02 Å (5 O), In at 2.24 Å (6 O), In at 2.37 Å (7 O)", "Bader_charge_e": 0.61}]}, "end_over_the_start_eV": {"r²SCAN": 0.45, "HSE06": 0.38, "DD-PBE0": 0.37, "HISS": 0.33, "HSE06, relaxed": 0.38}, "barrier_eV": {"r²SCAN": 0.61, "HSE06": 0.57, "DD-PBE0": 0.57, "HISS": 0.57, "HSE06, relaxed": 0.56}, "barrier's_range_across_methods": {"eV": 0.05, "percent_of_their_mean": 8}, "zero-point_change_eV": -0.1, "rates": {"100 °C": {"prefactor_THz": 870.0, "log10_of_the_rate_per_second": {"r²SCAN": 6.7, "HSE06": 7.2, "DD-PBE0": 7.2, "HISS": 7.2, "HSE06, relaxed": 7.3}, "range_in_decades": 0.6, "H's_rate_over_D's": 3.2}, "250 °C": {"prefactor_THz": 370.0, "log10_of_the_rate_per_second": {"r²SCAN": 8.7, "HSE06": 9.1, "DD-PBE0": 9.1, "HISS": 9.1, "HSE06, relaxed": 9.1}, "range_in_decades": 0.4, "H's_rate_over_D's": 2.3}, "400 °C": {"prefactor_THz": 240.0, "log10_of_the_rate_per_second": {"r²SCAN": 9.8, "HSE06": 10.1, "DD-PBE0": 10.1, "HISS": 10.1, "HSE06, relaxed": 10.2}, "range_in_decades": 0.3, "H's_rate_over_D's": 2.0}}}, {"hop": "the proton moves to another O", "saddles_on_the_way": 1, "H_moves_Å": [1.95], "film's_change": {"furthest_move": "Ga by 0.47 Å", "bonds_broken": "2 Ga–O"}, "saddle": {"its_unstable_mode_moves_most": "H", "hydrogen": [{"nearest_O_Å": 1.187, "next_O_Å": 1.27, "between_those_O_Å": 2.44, "nearest_O's_metals": "Ga at 1.90 Å (5 O), In at 2.16 Å (5 O), Ga at 2.33 Å (5 O)", "Bader_charge_e": 0.61}], "atoms_within_3.5_Å_of_the_moving_H_xyz": "H 0.00 0.00 0.00; O -0.88 -0.74 0.30; O 1.07 0.68 -0.06; Ga -0.39 -0.56 2.12; O 0.53 -2.01 -1.63; Ga 0.46 -2.63 0.06; In 2.17 -0.66 -1.48; O -1.02 1.27 2.19; Ga 0.68 2.63 -0.33; O -1.23 2.38 -0.63; In -2.70 -0.64 -0.87; O 1.40 -0.06 2.65; Ga 2.40 1.10 1.48; O 0.40 -2.36 1.91; Ga -2.14 2.08 0.97; O -1.95 -0.01 -2.71; O 2.40 -2.33 0.12; O 1.30 0.21 -3.21", "imaginary_wavenumber_cm⁻¹": 814}, "end": {"hydrogen_is": "a hydroxyl", "hydrogen": [{"nearest_O_Å": 0.97, "next_O_Å": 2.15, "between_those_O_Å": 2.73, "nearest_O's_metals": "Ga at 1.97 Å (5 O), In at 2.32 Å (6 O)", "Bader_charge_e": 0.58}]}, "end_over_the_start_eV": {"r²SCAN": 0.14, "HSE06": 0.12, "DD-PBE0": 0.11, "HISS": 0.04, "HSE06, relaxed": 0.13}, "barrier_eV": {"r²SCAN": 0.69, "HSE06": 0.65, "DD-PBE0": 0.64, "HISS": 0.63, "HSE06, relaxed": 0.64}, "barrier's_range_across_methods": {"eV": 0.06, "percent_of_their_mean": 9}, "zero-point_change_eV": -0.09, "rates": {"100 °C": {"prefactor_THz": 360.0, "log10_of_the_rate_per_second": {"r²SCAN": 5.2, "HSE06": 5.8, "DD-PBE0": 5.9, "HISS": 6.1, "HSE06, relaxed": 5.9}, "range_in_decades": 0.8, "H's_rate_over_D's": 4.0}, "250 °C": {"prefactor_THz": 140.0, "log10_of_the_rate_per_second": {"r²SCAN": 7.5, "HSE06": 7.9, "DD-PBE0": 7.9, "HISS": 8.1, "HSE06, relaxed": 7.9}, "range_in_decades": 0.6, "H's_rate_over_D's": 2.6}, "400 °C": {"prefactor_THz": 88.0, "log10_of_the_rate_per_second": {"r²SCAN": 8.8, "HSE06": 9.1, "DD-PBE0": 9.1, "HISS": 9.2, "HSE06, relaxed": 9.1}, "range_in_decades": 0.5, "H's_rate_over_D's": 2.1}}}, {"hop": "the proton moves to another O", "saddles_on_the_way": 2, "H_moves_Å": [2.94], "film's_change": {"furthest_move": "O by 0.54 Å", "move_over_0.5_Å": "1 O and 1 Ga", "bonds_broken": "1 In–O and 1 Ga–O", "bonds_made": "1 Ga–O"}, "saddle": {"its_unstable_mode_moves_most": "H", "hydrogen": [{"nearest_O_Å": 1.177, "next_O_Å": 1.22, "between_those_O_Å": 2.38, "nearest_O's_metals": "Ga at 1.93 Å (5 O), In at 2.12 Å (6 O), In at 2.49 Å (7 O)", "Bader_charge_e": 0.6}], "atoms_within_3.5_Å_of_the_moving_H_xyz": "H 0.00 0.00 0.00; O 0.08 -0.02 -1.17; O 0.06 -0.27 1.19; Ga 1.80 0.68 -0.63; In -1.47 -1.56 0.01; O 0.85 2.30 -0.01; O 2.30 -1.18 -0.47; O -2.46 0.13 0.99; Ga -1.22 0.44 2.55; In 0.91 -1.85 2.29; O -2.67 -0.45 -1.50; In -1.07 0.31 -2.92; O -1.77 2.01 -1.78; Ga -2.99 1.26 -0.49; Ga -0.42 3.06 -1.14; O -0.36 -3.11 1.09; O 3.30 0.99 0.62", "imaginary_wavenumber_cm⁻¹": 743}, "end": {"hydrogen_is": "a hydroxyl", "hydrogen": [{"nearest_O_Å": 0.985, "next_O_Å": 1.65, "between_those_O_Å": 2.61, "nearest_O's_metals": "Ga at 2.03 Å (5 O), In at 2.12 Å (5 O)", "Bader_charge_e": 0.58}]}, "end_over_the_start_eV": {"r²SCAN": 1.0, "HSE06": 1.0, "DD-PBE0": 1.02, "HISS": 1.06, "HSE06, relaxed": 0.99}, "barrier_eV": {"r²SCAN": 1.27, "HSE06": 1.26, "DD-PBE0": 1.27, "HISS": 1.32, "HSE06, relaxed": 1.25}, "barrier's_range_across_methods": {"eV": 0.07, "percent_of_their_mean": 5}, "zero-point_change_eV": -0.12, "rates": {"100 °C": {"prefactor_THz": 680.0, "log10_of_the_rate_per_second": {"r²SCAN": -2.3, "HSE06": -2.2, "DD-PBE0": -2.4, "HISS": -3.0, "HSE06, relaxed": -2.1}, "range_in_decades": 0.9, "H's_rate_over_D's": 3.9}, "250 °C": {"prefactor_THz": 250.0, "log10_of_the_rate_per_second": {"r²SCAN": 2.2, "HSE06": 2.3, "DD-PBE0": 2.1, "HISS": 1.7, "HSE06, relaxed": 2.3}, "range_in_decades": 0.6, "H's_rate_over_D's": 2.6}, "400 °C": {"prefactor_THz": 150.0, "log10_of_the_rate_per_second": {"r²SCAN": 4.7, "HSE06": 4.7, "DD-PBE0": 4.6, "HISS": 4.3, "HSE06, relaxed": 4.8}, "range_in_decades": 0.5, "H's_rate_over_D's": 2.1}}}]}, {"charge": "−1", "start": {"hydrogen_is": "H on metal", "hydrogen": [{"nearest_O_Å": 2.463, "its_metals": "In at 1.81 Å (5 O), Ga at 1.90 Å (4 O)", "Bader_charge_e": -0.48}]}, "search": "43 relaxations at neighbouring places, 14 NEBs and 16 saddles", "ionising": "It can give electrons to the conduction band, as it becomes a hydroxyl. In r²SCAN the lowest such way found has its top 1.48 eV over the start. That is only an upper bound, and has no rate, since the band lies well over its true edge at this k-point.", "hops": [{"hop": "H moves among the metals", "saddles_on_the_way": 1, "H_moves_Å": [2.88], "film's_change": {"furthest_move": "O by 0.62 Å", "move_over_0.5_Å": "2 O", "bonds_broken": "1 In–O", "bonds_made": "1 In–O"}, "saddle": {"its_unstable_mode_moves_most": "H", "hydrogen": [{"nearest_O_Å": 2.291, "its_metals": "Ga at 1.69 Å (4 O), In at 2.20 Å (5 O), In at 2.21 Å (5 O)", "Bader_charge_e": -0.49}], "atoms_within_3.5_Å_of_the_moving_H_xyz": "H 0.00 0.00 0.00; Ga 0.32 0.54 -1.57; In 0.52 -2.09 0.45; In 0.70 1.44 1.52; O -1.08 -0.68 -1.90; O 1.49 1.69 -0.49; O 1.30 -0.55 1.87; O -1.51 -1.71 0.81; Ga -2.47 -0.78 -0.52; O -1.11 0.60 2.73; O 1.68 -0.04 -2.70; Ga -1.84 -1.09 2.51; O 0.65 -2.96 -1.45; O -0.19 2.12 -2.60; O -3.24 0.28 1.06", "imaginary_wavenumber_cm⁻¹": 374}, "end": {"hydrogen_is": "H on metal", "hydrogen": [{"nearest_O_Å": 2.394, "its_metals": "Ga at 1.83 Å (4 O), In at 1.99 Å (5 O)", "Bader_charge_e": -0.5}]}, "end_over_the_start_eV": {"r²SCAN": 0.21, "HSE06": 0.29, "DD-PBE0": 0.31, "HISS": 0.42, "HSE06, relaxed": 0.29}, "barrier_eV": {"r²SCAN": 0.85, "HSE06": 0.96, "DD-PBE0": 1.0, "HISS": 1.16, "HSE06, relaxed": 0.95}, "barrier's_range_across_methods": {"eV": 0.31, "percent_of_their_mean": 32}, "zero-point_change_eV": -0.06, "rates": {"100 °C": {"prefactor_THz": 46.0, "log10_of_the_rate_per_second": {"r²SCAN": 2.2, "HSE06": 0.7, "DD-PBE0": 0.2, "HISS": -2.1, "HSE06, relaxed": 0.8}, "range_in_decades": 4.2, "H's_rate_over_D's": 1.4}, "250 °C": {"prefactor_THz": 35.0, "log10_of_the_rate_per_second": {"r²SCAN": 5.4, "HSE06": 4.3, "DD-PBE0": 3.9, "HISS": 2.3, "HSE06, relaxed": 4.4}, "range_in_decades": 3.0, "H's_rate_over_D's": 1.3}, "400 °C": {"prefactor_THz": 31.0, "log10_of_the_rate_per_second": {"r²SCAN": 7.1, "HSE06": 6.3, "DD-PBE0": 6.0, "HISS": 4.8, "HSE06, relaxed": 6.4}, "range_in_decades": 2.3, "H's_rate_over_D's": 1.3}}}, {"hop": "from H on metal to a hydroxyl", "saddles_on_the_way": 1, "H_moves_Å": [2.32], "film's_change": {"furthest_move": "In by 0.45 Å", "bonds_broken": "1 In–O"}, "saddle": {"its_unstable_mode_moves_most": "H", "hydrogen": [{"nearest_O_Å": 1.306, "next_O_Å": 2.27, "between_those_O_Å": 2.85, "nearest_O's_metals": "Ga at 1.85 Å (4 O), In at 2.06 Å (6 O), In at 2.62 Å (5 O)", "its_metals": "In at 1.88 Å (5 O), Ga at 2.18 Å (4 O)", "Bader_charge_e": 0.0}], "atoms_within_3.5_Å_of_the_moving_H_xyz": "H 0.00 0.00 0.00; O 0.28 0.17 1.27; In -0.56 -1.77 -0.30; Ga -0.64 0.79 -1.93; O -0.10 2.13 -0.77; Ga 2.04 -0.30 0.96; In -0.45 2.09 1.33; O 1.55 -2.06 0.78; O -2.52 -1.12 0.35; O 2.99 0.28 -0.43; O -2.13 -0.28 -2.27; O 0.61 0.41 -3.25; O -2.25 1.12 2.33", "imaginary_wavenumber_cm⁻¹": 1381}, "end": {"hydrogen_is": "a hydroxyl", "hydrogen": [{"nearest_O_Å": 0.991, "next_O_Å": 1.78, "between_those_O_Å": 2.76, "nearest_O's_metals": "Ga at 1.94 Å (4 O), In at 2.15 Å (6 O), Ga at 2.33 Å (5 O)", "Bader_charge_e": 0.59}], "trapped_electrons": {"of_the_highest_filled_level": "In with 4 O has 23% (and gains 0.71 e), Ga with 4 O has 6% (and gains 0.14 e)", "closest_of_those_metals": "In–Ga at 3.05 Å, against 3.54 in the perfect film"}}, "end_over_the_start_eV": {"r²SCAN": 1.32, "HSE06": 1.37, "DD-PBE0": 1.47, "HISS": 1.74}, "barrier_eV": {"r²SCAN": 1.69, "HSE06": 1.74, "DD-PBE0": 1.8, "HISS": 2.01, "HSE06, relaxed": 1.73}, "barrier's_range_across_methods": {"eV": 0.31, "percent_of_their_mean": 17}, "zero-point_change_eV": -0.08, "rates": {"100 °C": {"prefactor_THz": 3400.0, "log10_of_the_rate_per_second": {"HSE06": -7.9, "DD-PBE0": -8.8, "HISS": -11.6, "HSE06, relaxed": -7.8}, "range_in_decades": 3.7, "H's_rate_over_D's": 3.9}, "250 °C": {"prefactor_THz": 1100.0, "log10_of_the_rate_per_second": {"HSE06": -1.7, "DD-PBE0": -2.3, "HISS": -4.3, "HSE06, relaxed": -1.6}, "range_in_decades": 2.7, "H's_rate_over_D's": 2.2}, "400 °C": {"prefactor_THz": 690.0, "log10_of_the_rate_per_second": {"HSE06": 1.8, "DD-PBE0": 1.4, "HISS": -0.2, "HSE06, relaxed": 1.9}, "range_in_decades": 2.1, "H's_rate_over_D's": 1.8}}, "notes": ["At the saddle, in r²SCAN, the highest filled level lies over the conduction edge or within 0.3 eV of it, so in a larger cell the band may take its electrons.", "At the end, in r²SCAN and HSE06, the highest filled level lies over the conduction edge or within 0.3 eV of it, so in a larger cell the band may take its electrons.", "At the end, relaxing in HSE06 led to another structure, with a move of 0.6 Å, so that has no value."]}]}], "note_on_the_runs": "A run of rough relaxations has up to four, with the time of all and the steps of the longest.", "run_times": ["rough r²SCAN relaxations of a search, in our DFT code, 17 runs (181 atoms): 119 to 490 s each on 8 vCPUs (AMD EPYC, Intel Xeon).", "rough r²SCAN bands, with their saddles and descents, in our DFT code, 54 runs (181 atoms): 197 to 2,680 s each on 8 vCPUs (AMD EPYC, Intel Xeon).", "r²SCAN saddle search and single point, in our DFT code, 6 runs (181 atoms): 249 to 798 s each on 8 vCPUs (AMD EPYC, Intel Xeon).", "single points in HSE06, DD-PBE0, HISS, with the search for lower states, in our DFT code, 3 runs (181 atoms): 43 to 61 s each on one H100.", "HSE06 saddle search and single point, in our DFT code, 2 runs (181 atoms): 887 to 1,158 s each on 16 vCPUs (AMD EPYC, Intel Xeon).", "r²SCAN relaxation and single point, in our DFT code, 5 runs (181 atoms): 252 to 562 s each on 8 vCPUs (AMD EPYC, Intel Xeon).", "single points in HSE06, DD-PBE0, HISS, with the search for lower states, in our DFT code, 7 runs (181 atoms): 676 to 2,935 s each on 16 vCPUs (AMD EPYC, Intel Xeon).", "HSE06 relaxation and single point, in our DFT code, 3 runs (181 atoms): 23 to 27 s each on one H100.", "the whole cell's rough r²SCAN force constants, by finite differences, in our DFT code, 7 runs (181 atoms): 12,373 to 16,564 s each on 4 vCPUs (AMD EPYC).", "HSE06 saddle search and single point, in our DFT code, 3 runs (181 atoms): 32 to 38 s each on one H100.", "HSE06 relaxation and single point, in our DFT code, 2 runs (181 atoms): 583 to 688 s each on 16 vCPUs (AMD EPYC, Intel Xeon).", "the whole cell's rough r²SCAN force constants, by finite differences, in our DFT code (181 atoms): 229 s on one H100.", "single points in r²SCAN, HSE06, DD-PBE0, HISS, with the search for lower states, in our DFT code, 2 runs (181 atoms): 42 to 52 s each on one H100."]}